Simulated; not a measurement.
{"subject": "Segregation of Cu in place of W to the coincidence interface of tetragonal WSi2(110) with N-terminated TiN(111)", "series": ["Guests in place of W at the coincidence interface of tetragonal WSi2(110) with N-terminated TiN(111), in which the guest changes", "Cu in place of W at the interfaces of WSi2 (C11b), in which the other material or the faces that meet changes"], "method": "Plane-wave PAW r²SCAN, at a cutoff of 510 eV, with no spin–orbit coupling, zero-point energy or entropy. The periodic cell has 141 sites and one guest for every 0.71 nm² of the interface, 9.0 Å from its images. Its size is fixed, and its second interface, whose atoms are held, is 14.3 Å away across the WSi2. The learned potential PET-MAD proposed forms at the interface from 41 starts. r²SCAN relaxed 7 of those forms, mostly the likeliest to be lowest. The perfect crystal, in a cell of 81 sites, was searched likewise. Throughout, the perfect crystal included, the guest replaces one W atom. It may prefer another sort of site, which isn't compared here. A guest beside a vacancy wasn't tried, and a large one may lie lower there. Nor was it tried on the sites of the TiN or inside that, where it may lie lower. Relaxations ran to 0.015 eV/Å, looser than the program's default, on 6 k-points with a Gaussian smearing of 0.25 eV. Each energy is a single point on 35 k-points, at a smearing of 0.15 eV, with a search for lower electronic states, extrapolated to no smearing. In those the program solves a few k-points and interpolates to the rest, which isn't its default, and the search's trials take a coarser mesh. The other cells' meshes are about as dense. The other methods are such single points on r²SCAN's lowest structures, scaled to their own volume of WSi2: PBEsol (480 eV, lengths × 0.9988) and RPBE (480 eV, lengths × 1.011). Neighbours are an element's atoms up to 1.25 times as far as its nearest. A segregation energy is a form's energy less that of the guest's lowest form in the perfect crystal, so a negative one means that the interface binds it. The perfect crystal's lowest form was also relaxed in r²SCAN in a cell of 432 sites. That changes its lowest energy by -0.04 eV in r²SCAN, -0.03 eV in PBEsol and -0.04 eV in RPBE, and the segregation energies count from there. Whether the guest would dissolve or precipitate isn't tested.", "known_errors": "In our tests on 6 cases at interfaces, twice the area moved the lowest segregation energy by 0.04 eV on average (8% of the mean size, and at most 0.11 eV), and the change in the work of separation by 0.07 eV on average (8% of the mean size, and at most 0.18 eV). Harder searches on other potentials found a form over 0.05 eV lower, in the bulk or at the interface, in none of 20 random cases, and on the faces in 4 of 20. None of those tests had a compound wire or SiO2. In MoSi2 and WSi2 a defect's energy can converge slowly with the cell's size. So a weak binding's sign may differ at a lower coverage. ", "lab_check": "Too few measurements could be compared to pass or fail our segregation energies at interfaces. Against the only one, a loosely measured enthalpy at Al's interface with Al₂O₃, r²SCAN bound the guest too weakly, by 57% of the measured size.", "clean_interface": {"method": "r²SCAN", "surface_cells_of_wire_and_partner": [4, 9], "angle_between_their_shortest_lattice_vectors_deg": 0.2, "wire_strain_percent": 0, "partner_principal_strains_percent": [1.2, 0.4], "wire_thickness_A": 14.3, "partner_thickness_A": 9.5, "wire_atoms_in_a_full_layer": 12, "wire_atoms_added_at_the_interface": 6, "wires_outer_layers": [{"atoms": 6, "spacing_from_the_partners_first_layer_A": 1.13}, {"atoms": 12, "spacing_from_the_partners_first_layer_A": 3.4}], "pairs_across_the_interface": {"Si-N": {"shortest_A": 1.7, "within_2.18_A": {"pairs_per_nm2": 12.7, "mean_A": 1.81}}, "Si-Ti": {"shortest_A": 2.63, "within_3.25_A": {"pairs_per_nm2": 14.1, "mean_A": 2.88}}, "W-N": {"shortest_A": 2.03, "within_2.8_A": {"pairs_per_nm2": 8.5, "mean_A": 2.15}}, "W-Ti": {"shortest_A": 2.76, "within_3.86_A": {"pairs_per_nm2": 8.5, "mean_A": 2.94}}}, "work_of_separation_J_m2": 3.21, "parted_face": "The faces keep the interface's own arrangement or number of atoms, so they aren't both perfect.", "work_of_adhesion_against_a_perfect_face_J_m2": 2.51, "work_of_parting_one_layer_within_the_wire_J_m2": 4.5, "found_by": "learned potentials' searches over translations and the number of the wire's formula units, with the lowest forms relaxed in r²SCAN. The orientation and termination were chosen, and the interface was kept sharp."}, "in_the_perfect_crystal": [{"form": "in place of W", "r²SCAN": {"site_without_the_guest": {"neighbours": "10 Si at a mean 2.61 Å and 4 W at a mean 3.21 Å", "Voronoi_volume_A3": 13.4}, "guest_to_neighbours_A": {"Si": [2.61, 2.62, 2.62, 2.62, 2.62, 2.62, 2.62, 2.62, 2.63, 2.63], "W": [3.23, 3.23, 3.24, 3.24]}, "guest_Voronoi_volume_A3": 13.5, "largest_move_of_the_host_A": 0.02, "guest_Bader_charge_e": 0.06}}], "at_the_interface": [{"form": "off its site, 0.3 Å from the plane, with one W site (the tightest) left empty 2.4 Å away", "such_places_per_nm2": 1.41, "r²SCAN": {"site_without_the_guest": {"neighbours": "3 N at a mean 2.15 Å, 4 Si at a mean 2.63 Å and 3 W at a mean 2.99 Å", "Voronoi_volume_A3": 12.7}, "guest_off_that_site_A": 2.42, "guest_to_neighbours_A": {"N": [2.05], "Si": [2.27, 2.29, 2.52], "W": [2.63, 2.86, 2.92]}, "guest_Voronoi_volume_A3": 13.1, "largest_move_of_the_host_A": 0.23, "guest_Bader_charge_e": 0.07, "segregation_energy_eV": -2.72}}, {"form": "off its site, 0.3 Å from the plane, with one W site left empty 2.6 Å away", "such_places_per_nm2": 1.41, "r²SCAN": {"site_without_the_guest": {"neighbours": "3 N at a mean 2.15 Å, 5 Si at a mean 2.78 Å, 3 W at a mean 3.06 Å and 3 Ti at a mean 2.89 Å", "Voronoi_volume_A3": 12.8}, "guest_off_that_site_A": 2.57, "guest_to_neighbours_A": {"N": [2.02], "Si": [2.26, 2.3, 2.49], "W": [2.63, 2.89, 2.89]}, "guest_Voronoi_volume_A3": 13.1, "largest_move_of_the_host_A": 1.39, "guest_Bader_charge_e": 0.07, "segregation_energy_eV": -2.19}}, {"form": "in place of W, 2.3 Å from the plane", "such_places_per_nm2": 1.41, "r²SCAN": {"site_without_the_guest": {"neighbours": "9 Si at a mean 2.54 Å and 2 W at a mean 3.10 Å", "Voronoi_volume_A3": 13.2}, "guest_to_neighbours_A": {"Si": [2.43, 2.46, 2.46, 2.46, 2.53, 2.57, 2.61, 2.65, 2.95], "W": [2.94, 3.11]}, "guest_Voronoi_volume_A3": 13.8, "largest_move_of_the_host_A": 0.57, "guest_Bader_charge_e": -0.27, "segregation_energy_eV": -1.42}}, {"form": "in place of W, 2.0 Å from the plane (the roomiest site)", "such_places_per_nm2": 1.41, "r²SCAN": {"site_without_the_guest": {"neighbours": "9 Si at a mean 2.62 Å and 4 W at a mean 3.23 Å", "Voronoi_volume_A3": 14.1}, "guest_off_that_site_A": 0.38, "guest_to_neighbours_A": {"Si": [2.37, 2.4, 2.48, 2.59, 2.61, 2.65, 2.76, 2.8], "W": [3.0, 3.49, 3.55, 3.62]}, "guest_Voronoi_volume_A3": 14.3, "largest_move_of_the_host_A": 0.19, "guest_Bader_charge_e": -0.18, "segregation_energy_eV": 0.03}}], "lowest_form": {"segregation_energy_eV": {"r²SCAN": -2.72, "PBEsol": -2.1, "RPBE": -2.2}, "agreement": "The methods agree on the sign. In r²SCAN, PBEsol and RPBE the interface binds the guest. They span 0.62 eV, or 23% of the largest."}, "cohesion": {"method": "The cell is parted between its two materials by 13 Å of vacuum, with a dipole correction, and relaxed. The change in the work of separation is the guest's energy on the faces less that in its lowest form at the interface (Rice and Wang's measure), so a positive one strengthens it and a negative one embrittles it. This is ideal brittle parting, with no plasticity, and it matters only as far as the guest gathers there. r²SCAN relaxed 4 of the potential's forms on the faces. The two materials stay joined at the cell's second interface.", "lab_check": "This sort missed its lab check, of the sign of a guest's effect on adhesion. With the guest in the lowest form that counted on either face, r²SCAN (in some cases r²SCAN+rVV10) had the right sign in 12 of 13 cases where it lowers a measured adhesion, and in 6 of 11 where it raises one (3 of 11 before we found values on oxides' faces unsound, and stopped counting them). With the guest kept on the wire's face those were 9 of 13 and 9 of 11. Most of the measurements are loose, and a bare face can be far more reactive than a real one.", "doubts": ["Some of these results are doubtful; see the notes after them."], "with_the_guest_on_the_face_of_the_wire": {"form": "in place of W, 0.4 Å beneath the outermost plane of the face of WSi2, though open to the vacuum", "r²SCAN": {"site_without_the_guest": {"neighbours": "5 Si at a mean 2.49 Å and 2 W at a mean 2.75 Å"}, "guest_off_that_site_A": 0.94, "guest_to_neighbours_A": {"Si": [2.25, 2.32, 2.51], "W": [2.65, 2.93]}, "largest_move_of_the_host_A": 1.89, "guest_Bader_charge_e": -0.08, "change_in_work_function_eV": -0.18, "segregation_energy_eV": -4.17}, "change_in_work_of_separation_eV_per_guest": {"r²SCAN": -1.45, "PBEsol": -1.88, "RPBE": -1.63}}, "with_the_guest_on_the_face_of_the_other_material": {"form": "1.0 Å beyond the outermost plane of the face of TiN, with one W site left empty on the other face", "r²SCAN": {"site_without_the_guest": {"neighbours": "4 Si at a mean 2.46 Å and 3 W at a mean 2.82 Å"}, "guest_to_neighbours_A": {"N": [1.97, 1.97, 1.97], "Ti": [2.56, 2.56, 2.56]}, "largest_move_of_the_host_A": 1.36, "guest_Bader_charge_e": 0.75, "change_in_work_function_eV": -1.17}}, "notes_on_the_results": {"doubts": ["So its faces are metastable, and the value of a guest that disturbs them is unsure by up to about 0.8 eV."]}}, "structure": {"about": "The lowest form at the interface, relaxed in r²SCAN, in Å, from the guest outwards. The interface is normal to z.", "cell": [[9.029, 0.0, 0.0], [4.46, 7.851, 0.0], [0.211, 0.855, 23.809]], "atoms": "Cu 0.00 0.00 0.00; N -0.08 1.14 1.70; Si 0.02 1.47 -1.73; Si 0.10 -1.42 -1.80; Si -2.45 -0.19 0.57; N 1.47 -1.40 1.67; W 1.48 2.10 0.55; N -1.73 -1.37 1.67; W -2.20 0.02 -1.83; Si 2.75 -0.66 0.65; W 2.35 -0.03 -1.74; Ti 1.37 0.28 2.87; Ti -1.49 0.34 2.91; N 2.89 0.93 1.60; Ti -0.09 -2.27 2.66; N -3.08 1.01 1.68; Si -2.15 -2.57 -1.78; Si -2.25 2.63 -1.75; Si 2.33 2.65 -1.75; Si 2.34 -2.63 -1.77; Ti -0.15 2.84 2.84; N -0.09 -0.65 4.05; Si 1.21 -0.62 -4.00; Si -1.06 0.68 -4.04; N 1.18 3.88 1.59; W 0.10 -3.93 -1.97; N -1.55 3.79 1.67; W -1.05 -1.92 -4.08; W 1.18 1.99 -4.02; Ti 2.84 -2.39 2.89; N 1.40 2.02 4.05; Ti -3.08 -2.38 2.80; N -1.67 2.04 4.03; Ti 2.81 2.85 2.74; Si -4.44 -1.28 -1.80; N 2.91 -0.62 4.06; Si 3.76 3.41 0.18; Si 4.63 1.32 -1.77; N -3.14 -0.63 4.02; Ti 4.39 0.30 2.83; Si -3.31 -0.63 -4.05; N -4.87 -1.61 1.36; N 1.38 -3.24 3.97; Si -1.08 3.31 -4.02; Si 3.44 0.67 -4.02; N -1.62 -3.21 3.96; Si 1.24 -3.24 -4.11; Ti -0.10 1.13 5.26; Ti 1.39 -1.46 5.23; W -3.32 1.97 -4.08; Ti -1.64 -1.48 5.25; Si -4.75 -3.31 0.64; N 4.37 3.75 1.73; Ti 2.88 1.11 5.27; W -4.42 -3.85 -1.78; Si -3.30 -3.24 -4.03; Ti -3.13 1.12 5.22; N 4.39 1.99 3.96; Si 3.43 3.29 -4.07; Si 0.07 -1.28 -6.32; Si 0.06 1.35 -6.31; Ti 1.35 3.76 5.26; Ti -1.67 3.73 5.20; N -1.62 0.26 6.45; N 1.40 0.26 6.50; W -2.19 0.03 -6.33; W 2.32 0.04 -6.32; N -0.10 -2.39 6.42; N -4.61 -3.21 4.05; N -0.14 2.88 6.45; Ti 5.98 2.83 2.58; Ti -4.61 -1.49 5.27; W -5.57 -1.94 -4.07; Si -2.17 -2.58 -6.32; Si -2.22 2.64 -6.33; Si 2.29 2.64 -6.33; Si 2.35 -2.57 -6.34; W 0.09 -3.89 -6.34; N 2.90 -2.37 6.44; N -3.11 -2.36 6.48; N 2.89 2.87 6.45; Ti 4.39 3.74 5.15; Ti -0.13 -0.63 7.73; N 4.40 0.27 6.46; Si -4.45 -1.28 -6.33; Si 4.58 1.35 -6.33; Ti -1.64 1.99 7.64; Ti 1.38 2.02 7.81; Ti -3.12 -0.65 7.68; Ti 2.92 -0.63 7.77; Ti 1.41 -3.26 7.67; Ti -1.62 -3.22 7.66; W -4.42 -3.90 -6.32; Si 1.21 -0.60 -8.58; Si -1.09 0.69 -8.60; N -0.24 1.18 8.72; W -1.06 -1.92 -8.58; W 1.17 2.00 -8.58; N 1.39 -1.62 8.72; N -1.57 -1.48 8.75; Ti 4.40 2.00 7.69; N 5.86 2.87 6.43; Si -3.31 -0.60 -8.61; Si 3.44 0.70 -8.58; Si -1.10 3.31 -8.59; Si 1.20 -3.24 -8.61; N 2.98 1.18 8.78; W 3.45 -1.92 -8.58; N -3.12 1.14 8.89; Ti -4.58 -3.22 7.68; N 1.38 3.72 8.74; N -1.66 3.74 8.83; Si -3.33 -3.24 -8.59; Si 3.44 3.32 -8.62; N -4.63 -1.47 8.75; W 5.68 2.00 -8.61; Si -0.70 1.49 10.45; N 4.39 3.75 8.89; Si 1.42 -2.17 10.46; W -0.92 -1.08 10.75; Si 0.04 -1.27 -10.79; Si 0.02 1.38 -10.87; Si -3.13 0.30 10.54; Si 1.36 0.25 10.95; W 2.32 0.06 -10.81; W -2.22 0.05 -10.88; Si 3.52 1.50 10.51; W 1.37 2.96 10.79; Si -0.94 4.16 10.50; Si -2.18 -2.56 -10.82; Si 2.29 2.66 -10.86; Si 2.33 -2.59 -10.87; W 3.72 -1.09 10.78; Si -2.26 2.65 -11.00; W 0.07 -3.89 -10.88; Si -3.10 -2.35 10.90; Si -4.46 -1.25 -10.86; Si 3.64 4.16 10.54; Si 4.58 1.37 -10.94; W 5.90 2.89 10.38; W -4.46 -3.88 -10.80"}, "run_times": ["relaxations with the learned potential PET-MAD, which propose the guest's sites, 3 runs (81 to 141 atoms): 75 to 305 s each on 16 vCPUs (AMD EPYC).", "r²SCAN relaxation, 21 runs (81 to 141 atoms): 79 to 1,390 s each on 8 vCPUs (AMD EPYC, AMD EPYC 9755, Intel Xeon).", "r²SCAN single point, with a search for lower electronic states, in the DFT code, 4 runs (81 atoms): 228 to 464 s each on 8 vCPUs (AMD EPYC).", "PBEsol stresses of the perfect crystal, for its lattice, in the DFT code (3 atoms): 22 s on 16 vCPUs (AMD EPYC).", "PBEsol single point, with a search for lower electronic states, in the DFT code, 4 runs (81 atoms): 102 to 263 s each on 8 vCPUs (AMD EPYC, Intel Xeon).", "RPBE stresses of the perfect crystal, for its lattice, in the DFT code (3 atoms): 25 s on 16 vCPUs (AMD EPYC).", "RPBE single point, with a search for lower electronic states, in the DFT code, 4 runs (81 atoms): 125 to 335 s each on 8 vCPUs (AMD EPYC, Intel Xeon Platinum 8259CL).", "r²SCAN single point, with a search for lower electronic states, in the DFT code, 7 runs (141 atoms): 532 to 1,523 s each on 16 vCPUs (AMD EPYC, Intel Xeon).", "PBEsol single point, with a search for lower electronic states, in the DFT code, 3 runs (141 atoms): 354 to 611 s each on 16 vCPUs (AMD EPYC, Intel Xeon, Intel Xeon 6975P-C).", "PBEsol single point, with a search for lower electronic states, in the DFT code, 2 runs (141 atoms): 27 to 34 s each on one H200.", "RPBE single point, with a search for lower electronic states, in the DFT code, 3 runs (141 atoms): 288 to 661 s each on 16 vCPUs (AMD EPYC, Intel Xeon).", "RPBE single point, with a search for lower electronic states, in the DFT code, 2 runs (141 atoms): 31 to 38 s each on one H200.", "r²SCAN single point, with a search for lower electronic states, in the DFT code (141 atoms): 55 s on one H200.", "r²SCAN single point, with a search for lower electronic states, in the DFT code, in which at least one calculation stopped for want of memory (141 atoms): 936 s on 16 vCPUs (AMD EPYC).", "r²SCAN single point, with a search for lower electronic states, in the DFT code, 3 runs (141 to 432 atoms): 64 to 74 s each on one H100.", "PBEsol single point, with a search for lower electronic states, in the DFT code, in which at least one calculation stopped for want of memory: 269 s on 16 vCPUs (Intel Xeon).", "PBEsol single point, with a search for lower electronic states, in the DFT code, 3 runs (141 to 432 atoms): 32 to 40 s each on one H100.", "RPBE single point, with a search for lower electronic states, in the DFT code, in which at least one calculation stopped for want of memory: 153 s on 16 vCPUs (Intel Xeon).", "RPBE single point, with a search for lower electronic states, in the DFT code, 3 runs (141 to 432 atoms): 37 to 53 s each on one H100.", "r²SCAN relaxation (432 atoms): 24 s on one H100."]}